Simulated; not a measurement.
{"formula": "Cu2Ti3O8", "space_group": "C2/m", "property": "magnetic ordering temperature, exchange couplings and magnons", "method": {"name": "r²SCAN fit to collinear orders' energies, with a classical Monte Carlo", "program": "The DFT code and UppASD 6.0.2", "known_error": "Our tests had too few crystals with such spins to give its error."}, "notes": ["The couplings are from the energies of collinear orders, with the relaxed crystal held. 19 runs were made, in cells of up to 26 atoms. The k-meshes have 32 to 64 points.", "The magnons are from linear spin-wave theory without anisotropy.", "This fit gave KCuF₃ five times its measured temperature, so with spins on Cu its temperatures may be far too high.", "The Curie–Weiss temperature is much rougher than an ordering temperature, and can have the wrong sign where couplings compete.", "A coupling's neighbours are the number of such pairs that an atom of its first site has, on average.", "With the same couplings, quantum spins S would have mean-field and Curie–Weiss temperatures (S + 1)/S times as large as these classical ones.", "The remaining notes are on the crystal's structure and ground state.", "r²SCAN can choose the wrong magnetic order, or give one to a crystal that really has none."], "caution": "The crystal's structure or ground state is in some doubt; see the notes after the results.", "values": {"neel_temperature_K": 19, "mean_field_temperature_K": 37, "curie_weiss_temperature_K": -48, "model_keeps_the_order": true, "magnon_bandwidth_meV": 18, "fastest_magnon_speed_km_per_s": 6.0, "slowest_magnon_speed_km_per_s": 4.0, "mean_spins_with_what_they_induce_μB": {"Cu": 1.0}, "chief_couplings": [{"pair": "Cu–Cu", "distance_Å": 3.02, "neighbours": 2, "spins": "opposed", "J_meV": -3.47}, {"pair": "Cu–Cu", "distance_Å": 4.2, "neighbours": 1, "spins": "opposed", "J_meV": 0.03}, {"pair": "Cu–Cu", "distance_Å": 5.11, "neighbours": 2, "spins": "parallel", "J_meV": -0.02}, {"pair": "Cu–Cu", "distance_Å": 5.51, "neighbours": 1, "spins": "opposed", "J_meV": -1.29}, {"pair": "Cu–Cu", "distance_Å": 5.63, "neighbours": 4, "spins": "parallel", "J_meV": 0.05}, {"pair": "Cu–Cu", "distance_Å": 5.8, "neighbours": 2, "spins": "parallel", "J_meV": -0.28}, {"pair": "Cu–Cu", "distance_Å": 6.45, "neighbours": 1, "spins": "opposed", "J_meV": -2.88}, {"pair": "Cu–Cu", "distance_Å": 6.46, "neighbours": 1, "spins": "opposed", "J_meV": 0.13}, {"pair": "Cu–Cu", "distance_Å": 7.03, "neighbours": 4, "spins": "parallel", "J_meV": -0.26}]}, "structure": {"cell": {"a": 9.652, "b": 5.802, "c": 5.111, "beta": 99.85}, "sites": [["Cu", "4i", 0.2796, 0, 0.9474], ["Ti", "2a", 0, 0, 0], ["Ti", "4h", 0, 0.263, 0.5], ["O", "4i", 0.099, 0, 0.3549], ["O", "4i", 0.3956, 0, 0.62], ["O", "8j", 0.1223, 0.2313, 0.8633]], "relaxed_in": "r²SCAN", "starting_structure": "a calculated one from the Open Quantum Materials Database"}, "ground_state": {"method": "r²SCAN", "program": "dft", "energy_above_hull_meV_per_atom": 92, "magnetic_order": "antiferromagnetic"}, "notes_on_the_results": {"notes": ["They are fitted to E = −Σ J e·e over pairs of unit vectors, so a positive J favours parallel spins. There are 10 couplings, out to 7.0 Å, which take in those of longer bonds. Of the couplings, 1 is too small to tell from none, and taken as none. The fit has no separate term for 2 bonds within that reach. The fit misses the energies by 0.02 meV per spin, where those energies span 11 meV per spin.", "All of one atom's couplings add up to: Cu +9.49 meV. In such a sum each counts as positive where it favours this order. In the model, parallel spins lie 11 meV per spin above this order, with the structure held.", "In the model this order is stable against every small turn, so no spiral, canting or other order lies lower.", "The remaining notes are on the crystal's structure and ground state.", "Without a U, the gap in r²SCAN of a compound with moments on an open d shell can be several times too narrow."]}, "run_times": {"this_property": ["r²SCAN single point, 10 runs (spin-polarised): from 7 s (13 atoms, 64 k-points) to 35 s (26 atoms, 32 k-points) on 4 vCPUs (AMD EPYC), summing to 3.6 min.", "r²SCAN single point, 9 runs (26 atoms, spin-polarised): from 6 s to 13 s (both of those: 36 k-points) on 16 vCPUs (AMD EPYC), summing to 90 s.", "UppASD, classical Heisenberg Monte Carlo temperature scan with the model's ground state and spin waves (2 spins and 18 couplings per cell, supercells of some thousands of spins): 19 s on 16 vCPUs (AMD EPYC).", "Together these used 44 vCPU-minutes."]}}